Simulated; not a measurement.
{"formula": "KVO2(HPO4)", "space_group": "Pbca", "property": "band gap under pressure", "method": {"name": "r²SCAN, from cells of slightly less and more volume with the shape and atoms relaxed, at 0 K", "program": "dft", "known_error": "In our tests of r²SCAN on nine mostly stiff crystals without moments, the gap's dE/d ln V was on average 1.0 eV from the measured one and its dE/dP 7 meV per GPa, though a soft crystal's error per GPa can be many times that."}, "notes": ["The remaining notes are on the crystal's structure and ground state.", "In a chromate or an alkali metal's vanadate, the gap in r²SCAN can be too wide, as four were by 15 to 23% in our tests."], "caution": "Some of these results are doubtful; see the notes after them.", "values": {"gap_slope_with_pressure_meV_per_GPa": 11.4, "gap_slope_with_log_volume_eV": -0.32, "least_direct_gap_slope_with_log_volume_eV": -0.32, "hydrostatic_bulk_modulus_GPa": 28.4}, "structure": {"cell": {"a": 6.69, "b": 9.189, "c": 16.92}, "sites": [["K", "8c", 0.2297, 0.187, 0.1053], ["V", "8c", 0.0209, 0.5502, 0.7597], ["H", "8c", 0.2089, 0.1019, 0.4578], ["P", "8c", 0.1978, 0.1115, 0.9068], ["O", "8c", 0.0301, 0.1199, 0.2771], ["O", "8c", 0.0356, 0.0451, 0.8528], ["O", "8c", 0.1076, 0.634, 0.8581], ["O", "8c", 0.1276, 0.2477, 0.9471], ["O", "8c", 0.2227, 0.106, 0.7229], ["O", "8c", 0.2424, 0.5011, 0.474]], "relaxed_in": "r²SCAN", "starting_structure": "a calculated one from the Materials Project"}, "ground_state": {"method": "r²SCAN", "program": "dft", "energy_above_hull_meV_per_atom": 0, "band_gap_eV": 2.57, "magnetic_order": "none"}, "notes_on_the_results": {"notes": ["With 2% less and more volume (steps of 0.02 in ln V), and the shape and atoms relaxed, the pressure changes by +0.60 and −0.54 GPa, which is a bulk modulus of 28.4 GPa. Each 1% of volume changes a by 0.07%, b by 0.51% and c by 0.41%.", "The r²SCAN gap changes by +6 meV when squeezed and by −7 meV when stretched, so dE/d ln V is −0.32 eV and dE/dP is 11.4 meV per GPa.", "The gap stays direct, so the least direct gap has nearly the same slope.", "A slope of under 1 eV in the volume is within the method's error, so even its sign is unsure."]}, "run_times": {"this_property": ["r²SCAN relaxation in a fixed cell, 6 runs (80 atoms, 40 k-points): from 1.8 min (5 steps) to 3.4 min (8 steps) on 16 vCPUs (Intel Xeon), summing to 15 min.", "r²SCAN single point with band energies, 3 runs (80 atoms, 12 k-points, bands at 34 k-points): 40 to 53 s each on 16 vCPUs (Intel Xeon), summing to 2.4 min.", "Together these used 4.6 vCPU-hours."]}}